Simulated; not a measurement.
{"formula": "LiVO(AsO4)", "space_group": "Pnma", "property": "electric field gradients and quadrupole couplings", "method": {"name": "r²SCAN+U (U = 1 eV on V)", "program": "dft", "known_error": "In our tests on 74 crystals, none a known magnet or with a U, 83 quadrupole couplings lay typically 10% from the measured ones, but small ones can be far off, and in four salts with nearly degenerate d orbitals Fe's Mössbauer splittings were mostly 1.6 to 3 times too large."}, "notes": ["The gradients are for atoms at rest. Vzz is the tensor's principal value of largest size. A coupling is the size of eQVzz/h, for the isotope's tabulated quadrupole moment Q (Stone, IAEA, INDC(NDS)-0833, 2021). A site's number counts its element's sites in the structure's order.", "The gradients are those of the magnetic state, whose order, uneven filling of the orbitals or slight distortion can give a site a gradient or an asymmetry that the structure's symmetry forbids. Where it makes a site's atoms differ, the largest is given. An NQR line leaves out the hyperfine field of that order, which would split it.", "The remaining notes are on the crystal's structure and ground state.", "r²SCAN+U can choose the wrong magnetic order, or give one to a crystal that really has none.", "A U can give moments to a compound with one d electron that really has none, as it does the metal SrVO₃, and VO₂, whose ions really pair."], "caution": "The crystal's structure or ground state is in some doubt; see the notes after the results.", "values": {"sites": {"Li": {"Vzz_1e21_V_per_m2": -0.135, "asymmetry": 0.71, "isotope": "7Li", "quadrupole_coupling_size_MHz": 0.131, "highest_NQR_line_MHz": 0.07}, "V": {"Vzz_1e21_V_per_m2": 7.38, "asymmetry": 0.26, "isotope": "51V", "quadrupole_coupling_size_MHz": 9.27, "highest_NQR_line_MHz": 1.97}, "As": {"Vzz_1e21_V_per_m2": 1.64, "asymmetry": 0.21, "Vzz_axis": "towards a neighbouring O", "isotope": "75As", "quadrupole_coupling_size_MHz": 12.4, "highest_NQR_line_MHz": 6.23}, "O1": {"Vzz_1e21_V_per_m2": 13.8, "asymmetry": 0.25, "isotope": "17O", "quadrupole_coupling_size_MHz": 8.51, "highest_NQR_line_MHz": 2.52}, "O2": {"Vzz_1e21_V_per_m2": 13.1, "asymmetry": 0.33, "isotope": "17O", "quadrupole_coupling_size_MHz": 8.08, "highest_NQR_line_MHz": 2.37}, "O3": {"Vzz_1e21_V_per_m2": 0.66, "asymmetry": 0.53, "isotope": "17O", "quadrupole_coupling_size_MHz": 0.407, "highest_NQR_line_MHz": 0.116}, "O4": {"Vzz_1e21_V_per_m2": 13.0, "asymmetry": 0.32, "isotope": "17O", "quadrupole_coupling_size_MHz": 8.07, "highest_NQR_line_MHz": 2.37}}}, "structure": {"cell": {"a": 7.525, "b": 6.472, "c": 7.457}, "sites": [["Li", "4a", 0, 0, 0], ["V", "4c", 0.1723, 0.25, 0.2739], ["As", "4c", 0.3758, 0.25, 0.874], ["O", "4c", 0.0626, 0.25, 0.5055], ["O", "4c", 0.1885, 0.25, 1.0009], ["O", "4c", 0.3828, 0.25, 0.3313], ["O", "8d", 0.1266, 0.5451, 0.2346]], "relaxed_in": "r²SCAN+U (U = 1 eV on V)", "starting_structure": "a measured one from the Crystallography Open Database"}, "ground_state": {"method": "r²SCAN+U", "program": "dft", "energy_above_hull_meV_per_atom": 0, "magnetic_order": "antiferromagnetic"}, "notes_on_the_results": {"notes": ["By Löwdin's projections, As's p orbital along the axis of Vzz holds 0.65 electrons, and the two across it 0.66 each on average. These counts move charge from anions to cations, so they compare only between sites with like neighbours, and to about 0.03 electron. In our tests an imbalance of under 0.2 electron followed the gradient poorly.", "The remaining notes are on the crystal's structure and ground state.", "The electrons with a U may settle in several states, and this is the lowest that a search found in this cell."]}, "run_times": {"this_property": ["r²SCAN+U single point with electric field gradients (32 atoms, 120 k-points, spin-polarised): 57 s on 16 vCPUs (AMD EPYC).", "r²SCAN+U single point (32 atoms, 120 k-points, spin-polarised): 82 s on 16 vCPUs (AMD EPYC).", "Together these used 37 vCPU-minutes."]}}